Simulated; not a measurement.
{"formula": "CrMoF5", "space_group": "P2_1/c", "property": "altermagnetism and spin splitting", "method": {"name": "r²SCAN+U (U = 1 eV on Cr and 2.7 eV on Mo)", "program": "dft", "known_error": "Its classing of a given order agreed with a second analysis for all 137 antiferromagnets in our tests, so it is as sure as the calculated order and structure."}, "notes": ["These values belong to the calculated collinear order, which may well not be the real one, and another order would have others.", "In the calculated order, spins are opposed in all of the Mo–Mo pairs at 3.32 Å and in none of the Cr–Mo pairs at 3.39 Å. The real crystal's pattern can be another.", "The remaining notes are on the crystal's structure and ground state.", "The gap in r²SCAN+U may be too narrow, but a U on Mo or W can also open a gap in a crystal that is really a metal.", "r²SCAN+U can choose the wrong magnetic order, or give one to a crystal that really has none."], "caution": "The crystal's structure or ground state is in some doubt; see the notes after the results.", "structure": {"cell": {"a": 5.214, "b": 9.804, "c": 8.395, "beta": 106.19}, "sites": [["Cr", "4e", 0.1007, 0.2262, 0.3751], ["Mo", "4e", 0.4827, 0.0153, 0.8003], ["F", "4e", 0.1473, 0.6001, 0.2678], ["F", "4e", 0.1872, 0.6398, 0.6427], ["F", "4e", 0.2541, 0.1566, 0.6516], ["F", "4e", 0.353, 0.1178, 0.9892], ["F", "4e", 0.4001, 0.1011, 0.3684]], "relaxed_in": "r²SCAN+U (U = 1 eV on Cr and 2.7 eV on Mo)", "starting_structure": "a calculated one from the Alexandria database"}, "values": {"is_altermagnet": false, "largest_spin_moment_within_a_sphere_μB": 3.06, "best_other_order_less_best_altermagnet_meV_per_magnetic_atom": -7.1}, "ground_state": {"method": "r²SCAN+U", "program": "dft", "energy_above_hull_meV_per_atom": 138, "magnetic_order": "antiferromagnetic"}, "notes_on_the_results": {"notes": ["It isn't an altermagnet, since a translation takes one spin's atoms to the other's, which makes the two spins' bands the same at every k-point. Of the orders that were searched, the best altermagnet lies 7.1 meV per Cr or Mo atom higher. That compares the best order of each sort on the structure and k-points of the search's rougher runs, and so leaves out what each gains by relaxing.", "The remaining notes are on the crystal's structure and ground state.", "The lowest calculated mixture of competing phases rests on the fitted energy of Mo, with which that metal's compounds are usually off by 0.1 eV for each of its atoms, and seldom by over 0.3. Alloys and other metal-rich compounds of Mo are left out in r²SCAN+U, and one of them might lower the mixture.", "A U works against bonds between atoms of Mo or W, and favours moments in their place. In this crystal, atoms of Mo or W have moments, and their polyhedra share edges or faces. Not all such neighbours really bond. But if these do, their moments, their couplings and the gap may be false, and a form with shorter bonds may be more stable."]}}